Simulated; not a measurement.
{"property": "cleavage", "host": "CuZn", "host_structure": "B2", "plane": "(1 0 0)", "series": ["The cleavage of B2 CuZn", "The cleavage of B2 crystals on (1 0 0)"], "definition": "The work of separation is the energy to part the crystal at a cut, per unit area, and so is the sum of the two new faces' energies. The rigid one moves the two sides apart with no atom relaxed, and the traction is its slope with the opening. The cut is the one with the lowest relaxed work that was found in the plane's own cell, and the lowest work also counts any wider cell that was searched. Griffith's toughness is the stress intensity at which a sharp mode-I crack on this plane releases the lowest work, by anisotropic elasticity in plane strain. It is given as a range over the directions of the crack's front. It leaves out lattice trapping and plastic flow, so a ductile metal's real toughness is far higher. The z axis is the plane's normal, so a slab's upper face is (1 0 0).", "method": "r²SCAN in VASP 6.6.1 (a patched build), on 12 atoms that are 17.5 Å thick, in a cell of 2.92 × 2.92 Å, with about 12.5 Å of vacuum once they're apart. The learned potential PET-MAD ranked 1 cut of the plane's own cell, and searched the lowest for other forms, in 58 relaxations from shakes and bursts of heat. It searched 2 doubled cells and the 2×2 one likewise, for reconstructions and stepped cuts, in 1338 more. r²SCAN then relaxed the starts that are listed, and every value and structure here is DFT's. No atom was added or removed, and a reconstruction of a longer period would be missed. Proposed forms in which a layer peels off were left out, since in a metastable crystal they begin another phase. So were clean faces on which the search's heat or hard shakes had put an atom on another element's site, or sunk one metal below another, which takes diffusion. The slab's middle, with 4 of its atoms, was held as in the crystal. The rest was relaxed on 98 k-points, and the energy is on 256 k-points, with Methfessel–Paxton smearing of 0.2 eV and, where its faces differ, a dipole correction. A relaxation had that only if the slab has a gap and its two vacuum levels differ by over 1 eV. The closed cell has the same points in the plane, and its cut was opened by lengthening its third vector, with fewer points along that as it opens, which can move the curve's tail by up to 3% of the work. All values are from plane waves to 600 eV and the PAW datasets Cu_GW and Zn_GW. Stresses were corrected for the basis's Pulay stress. The clean cells were run without spin. PBEsol, RPBE and r²SCAN+rVV10 repeated the key energies, and the traction at r²SCAN's peak, as single points on its structures, strained to their own lattices, but for r²SCAN+rVV10, which is on r²SCAN's. The other functionals had the starting moments of r²SCAN's magnetic states, and tried no others. Bader's charges are from critic2. Neighbours are listed out to 3.08 Å, or to 1.22 times the nearest one's distance if that is more, and gaps are those on the k-mesh. There is no spin–orbit coupling, zero-point motion or temperature.", "known_errors": "The main method missed its check against published measurements, most of them taken from abstracts or at second hand: Griffith's toughness was off by 64% (1.3 MPa√m) at the median of 12 measured planes of metallic crystals, and too low in 9, as plastic flow adds to the real one, and the order was right in 60% of the pairs whose measurements differ by over 30%. The plane of lowest toughness was one that is seen to cleave most readily in 36 of 47 crystals. In a sample of planes, a finer k-mesh or a thicker slab moved the work by under 1%, but by 3% where a face reconstructs deeply. Single points in a second code, our DFT code, on the same structures gave most works within 2%, and all within about 4%. With dispersion a slab still attracts its images: twice the vacuum raised such functionals' works by up to 0.013 J/m², which is 3% of a layered crystal's. A harder search of the wider cells was then added wherever a wider form competes, except in metallic elements, but such a plane may have a still lower one. The traction is that of the cut of the lowest rigid work, and on the learned potential another cut's peak is over 10% lower in 4% of planes.", "rigid_work_of_separation_J_per_m2": {"r2SCAN": 3.29, "PBEsol": 3.41, "RPBE": 2.35, "r2SCAN+rVV10": 3.83}, "relaxed_work_of_separation_J_per_m2": {"r2SCAN": 3.21, "PBEsol": 3.34, "RPBE": 2.3, "r2SCAN+rVV10": 3.74}, "agreement_on_the_lowest_work": "The methods span 1.44 J/m², or 46% of their mean size.", "peak_traction_GPa": {"r2SCAN": 18.7, "PBEsol": 19.4, "RPBE": 14.0, "r2SCAN+rVV10": 20.1}, "agreement_on_the_traction": "The methods span 6.1 GPa, or 34% of their mean size.", "opening_at_the_peak_r2SCAN_ang": 0.8, "Griffith_toughness_r2SCAN_MPa_sqrt_m": [0.53, 0.68], "stiffness_along_the_normal_r2SCAN_GPa": 144, "cut": {"bonds_broken_in_the_cell": "4 Cu–Zn of 2.53 Å, 1 Cu–Cu of 2.92 Å, 1 Zn–Zn of 2.92 Å", "outermost_atoms": "1 Zn on the upper face and 1 Cu on the lower", "gap_between_its_atomic_planes_ang": 1.46, "bonds_broken_per_nm2": 70.4, "rigid_work_per_broken_bond_r2SCAN_eV": 0.29}, "perfect_crystal_r2SCAN": {"space_group": "Pm-3m (221)", "conventional_cell_to_which_the_indices_refer": {"a_ang": 2.919}, "atoms": [{"element": "Cu", "neighbours_ang": "8 Zn at 2.528, 6 Cu at 2.919", "bader_charge_e": -0.19}, {"element": "Zn", "neighbours_ang": "8 Cu at 2.528, 6 Zn at 2.919", "bader_charge_e": 0.19}]}, "rigid_opening_r2SCAN": {"columns": ["opening_ang", "energy_J_per_m2", "traction_GPa"], "rows": ["0 | 0.0 | 0.26", "0.15 | 0.073 | 8.79", "0.3 | 0.254 | 14.6", "0.45 | 0.506 | 17.4", "0.6 | 0.779 | 18.7", "0.7 | 0.968 | 18.7", "0.8 | 1.157 | 18.7", "1.05 | 1.603 | 16.9", "1.4 | 2.121 | 12.9", "1.9 | 2.636 | 7.98", "2.6 | 3.023 | 3.56", "3.6 | 3.221 | 1.08", "apart | 3.285 | –"]}, "starts_on_the_coarser_mesh_r2SCAN": [{"start": "the rigid cut", "work_J_per_m2": 3.21, "ended": "as the one given"}, {"start": "a shake of the best", "work_J_per_m2": 3.21}, {"start": "the potential's lowest", "cells": 4, "work_J_per_m2": 3.2}], "relaxed_slab_r2SCAN": {"work_function_eV": {"upper_face": 3.9, "lower_face": 4.38}, "outermost_atoms_of_the_upper_face": [{"element": "Zn", "depth_ang": 0.0, "moved_outwards_ang": -0.05, "moved_sideways_ang": 0.0, "neighbours_ang": "4 Cu at 2.477, 1 Zn at 2.869, 4 Zn at 2.919", "bader_charge_e": 0.13}, {"element": "Cu", "depth_ang": 1.37, "moved_outwards_ang": 0.03, "moved_sideways_ang": 0.0, "neighbours_ang": "4 Zn at 2.477, 4 Zn at 2.551, 4 Cu at 2.919, 1 Cu at 2.957", "bader_charge_e": -0.24}], "outermost_atoms_of_the_lower_face": [{"element": "Cu", "depth_ang": 0.0, "moved_outwards_ang": -0.1, "moved_sideways_ang": 0.0, "neighbours_ang": "4 Zn at 2.459, 1 Cu at 2.848, 4 Cu at 2.919", "bader_charge_e": -0.09}, {"element": "Zn", "depth_ang": 1.34, "moved_outwards_ang": 0.02, "moved_sideways_ang": 0.0, "neighbours_ang": "4 Cu at 2.459, 4 Cu at 2.558, 4 Zn at 2.919, 1 Zn at 2.941", "bader_charge_e": 0.18}], "structure": {"cell_ang": [[2.919, 0.0, 0.0], [0.0, 2.919, 0.0], [0.0, 0.0, 28.6]], "atoms_ang": ["Cu 0.000 0.000 6.352", "Zn -1.460 -1.460 7.688", "Cu 0.000 0.000 9.199", "Zn -1.460 -1.460 10.629", "Cu 0.000 0.000 12.088", "Zn -1.460 -1.460 13.548", "Cu 0.000 0.000 15.008", "Zn -1.460 -1.460 16.467", "Cu 0.000 0.000 17.924", "Zn -1.460 -1.460 19.382", "Cu 0.000 0.000 20.881", "Zn -1.460 -1.460 22.251"]}}, "run_times": ["r²SCAN relaxation of the crystal, in VASP (2 atoms): 148 s on 16 vCPUs (Intel Xeon).", "a search of cuts and their faces on the learned potential PET-MAD (12 atoms): 114 s on 16 vCPUs (Intel Xeon).", "r²SCAN relaxation of a slab, in VASP (12 atoms): 223 s on 16 vCPUs (AMD EPYC).", "r²SCAN relaxation of a slab, from a shake, in VASP (12 atoms): 522 s on 16 vCPUs (Intel Xeon).", "r²SCAN single point of the closed cell, in VASP (12 atoms): 234 s on 16 vCPUs (AMD EPYC).", "r²SCAN single point of a slab, in VASP, 2 runs (12 atoms): 336 to 368 s each on 16 vCPUs (AMD EPYC).", "r²SCAN single point of a partly opened cut, in VASP, 11 runs (12 atoms): 197 to 288 s each on 16 vCPUs (AMD EPYC, Intel Xeon).", "PBEsol relaxation of the crystal, in VASP (2 atoms): 32 s on 16 vCPUs (AMD EPYC).", "PBEsol single point of the closed cell, in VASP (12 atoms): 84 s on 16 vCPUs (AMD EPYC).", "PBEsol single point of a slab, in VASP, 2 runs (12 atoms): 146 to 203 s each on 16 vCPUs (AMD EPYC).", "PBEsol single point of a partly opened cut, in VASP (12 atoms): 131 s on 16 vCPUs (Intel Xeon).", "RPBE relaxation of the crystal, in VASP (2 atoms): 39 s on 16 vCPUs (AMD EPYC).", "RPBE single point of the closed cell, in VASP (12 atoms): 122 s on 16 vCPUs (Intel Xeon).", "RPBE single point of a slab, in VASP, 2 runs (12 atoms): 183 to 211 s each on 16 vCPUs (AMD EPYC).", "RPBE single point of a partly opened cut, in VASP (12 atoms): 140 s on 16 vCPUs (Intel Xeon).", "r²SCAN+rVV10 single point of the closed cell, in VASP (12 atoms): 221 s on 16 vCPUs (Intel Xeon).", "r²SCAN+rVV10 single point of a slab, in VASP, 2 runs (12 atoms): 324 to 519 s each on 16 vCPUs (AMD EPYC, Intel Xeon).", "r²SCAN+rVV10 single point of a partly opened cut, in VASP (12 atoms): 272 s on 16 vCPUs (AMD EPYC).", "a search of faces in a wider cell on the learned potential PET-MAD, 12 runs (24 to 48 atoms): 187 to 1,889 s each on 16 vCPUs (AMD EPYC, Intel Xeon).", "r²SCAN relaxation of a slab, in VASP, 2 runs (48 atoms): 1,180 to 3,283 s each on 32 vCPUs (AMD EPYC, Intel Xeon).", "r²SCAN phonons and stiffness of the unstrained crystal, in VASP (32 atoms): 2,739 s on 32 vCPUs (AMD EPYC)."]}